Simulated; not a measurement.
{"formula": "KTl2AsCl6", "space_group": "R-3", "property": "band gap", "method": {"name": "HSE06, without phonons or spin–orbit coupling, but for the values that name the coupling", "program": "dft"}, "notes": ["The change that spin–orbit coupling makes to the gap is from HSE06 made self-consistent with it.", "In our tests on five halides of Tl or Pb, HSE06's gap with the coupling was 0.4 to 1.0 eV narrower than the measured one.", "Coordinates of k are in the reciprocal axes of the conventional cell."], "structure": {"cell": {"a": 7.826, "c": 16.632}, "sites": [["K", "3a", 0, 0, 0], ["Tl", "6c", 0, 0, 0.2616], ["As", "3b", 0, 0, 0.5], ["Cl", "18f", 0.0476, 0.2807, 0.5868]], "relaxed_in": "r²SCAN+rVV10", "starting_structure": "a calculated one from the Alexandria database"}, "values": {"band_gap_eV": 4.2, "gap_type": "indirect", "valence_top_at": "zone-boundary point k = (0, 0, 1.5)", "conduction_bottom_at": "zone-boundary point k = (0.5, 0, 0.5)", "least_direct_gap_eV": 4.43, "least_direct_gap_at": "zone-boundary point k = (0.5, 0, 0.5)", "band_gap_with_spin_orbit_eV": 4.11, "least_direct_gap_with_spin_orbit_eV": 4.33}, "ground_state": {"method": "r²SCAN+rVV10", "program": "dft", "energy_above_hull_meV_per_atom": 39, "band_gap_eV": 3.61, "band_gap_with_spin_orbit_eV": 3.51, "magnetic_order": "none"}, "notes_on_the_results": {"on_the_method": {"known_error": "In our tests on ten ionic halides to which it gave 4 to 6 eV, HSE06 was 1.1 to 2.6 eV narrower than the measured band gap."}}, "run_times": {"this_property": ["HSE06 single point with band energies, 2 runs (10 atoms): 21 s (16 k-points, bands at 2 k-points) and 22 s (3×3×3 k-mesh, bands at 3 k-points) on 16 vCPUs (Intel Xeon).", "HSE06+SOC single point with band energies (10 atoms, 16 k-points, bands at 2 k-points): 3.0 min on 16 vCPUs (Intel Xeon).", "Together these used 59 vCPU-minutes."]}}